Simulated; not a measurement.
{"formula": "Ce3FeAlS7", "space_group": "P6_3", "property": "relaxed structure and formation energy", "method": {"name": "r²SCAN", "program": "dft", "known_error": "On compounds other than oxides and halides in our tests, it missed measured formation enthalpies by 0.06 eV per atom and volumes by 1.6% on average."}, "notes": ["A learned potential took the relaxation's first steps, and DFT finished it. No distortion of lower symmetry was looked for, except any that an order of spins or orbitals brings, so the crystal may be unstable against one.", "The hull is built from a list of measured and predicted phases of these elements, in the same method. Most of those were relaxed by a learned potential and then loosely by DFT, which in a few left the potential's cell as it was.", "In our tests the cohesive energies of 22 transition metals missed by 0.4 eV per atom on average, and a compound carries its elements' errors in proportion.", "A label such as S1 counts that element's sites, in the structure's order.", "Our list of phases has no other structure of this formula, so none was compared.", "r²SCAN leaves the 4f electron of trivalent Ce at the Fermi level, which can make an insulator a metal. A partly filled 4f shell has several states in r²SCAN, and a calculation can end in one that is up to 0.1 eV per atom above the lowest.", "Beside the open 4f shell of trivalent Ce, Eu or Yb, the gap in r²SCAN usually opens at the 4f levels, and was 4 to 8 times too narrow in our tests on five oxides.", "r²SCAN can choose the wrong magnetic order, or give one to a crystal that really has none.", "The moment on Ce is the spin alone, without the orbital moment, which opposes the spin and is usually larger."], "caution": "Some of these results are doubtful; see the notes after them.", "structure": {"cell": {"a": 10.041, "c": 6.113}, "sites": [["Ce", "6c", 0.1444, 0.3741, 0], ["Fe", "2a", 0, 0, 0.3035], ["Al", "2b", "1/3", "2/3", 0.422], ["S", "2b", "1/3", "2/3", 0.7856], ["S", "6c", 0.0913, 0.2307, 0.5613], ["S", "6c", 0.0983, 0.5778, 0.2759]], "relaxed_in": "r²SCAN", "before_relaxation": {"source": "a calculated one from the Materials Project", "space_group": "P6_3", "cell": {"a": 9.935, "c": 5.973}, "sites": [["Ce", "6c", 0.1389, 0.3656, 0], ["Fe", "2a", 0, 0, 0.2914], ["Al", "2b", "1/3", "2/3", 0.4247], ["S", "2b", "1/3", "2/3", 0.7964], ["S", "6c", 0.0918, 0.236, 0.5513], ["S", "6c", 0.0954, 0.5775, 0.273]]}}, "values": {"formation_energy_eV_per_atom": -1.893, "energy_above_hull_meV_per_atom": 0, "cohesive_energy_eV_per_atom": 5.3, "band_gap_eV": 0.48, "gap_is_direct": true, "least_direct_gap_eV": 0.48, "density_g_per_cm3": 4.53, "volume_Å3_per_atom": 22.24, "magnetic_order": "ferrimagnetic", "kind_of_order_is_decided_in_this_method": true, "net_moment_μB_per_formula_unit": 0.0, "dimensions_of_bonding": 3, "is_polar": true, "nearest_neighbours_Å": {"Al–S": 2.22, "Fe–S": 2.5, "Ce–S": 2.86}, "neighbours": {"Ce": "8 S (7 at 2.86 to 3.04 and 1 at 3.66 Å), 1 Fe at 3.49 Å and 1 Al at 3.65 Å [1 more S at 4.16 Å]", "Fe": "6 S (3 at 2.50 and 3 at 2.56 Å) [FeS₆ octahedron, angles 86 to 93°]", "Al": "4 S (1 at 2.22 and 3 at 2.25 Å) [AlS₄ tetrahedron, angles 105 to 113°]", "S1": "1 Al at 2.22 Å and 3 Ce at 2.89 Å", "S2": "2 Fe at 2.50 and 2.56 Å (74° apart) and 4 Ce (3 at 2.87 to 2.96 and 1 at 3.66 Å)", "S3": "1 Al at 2.25 Å and 3 Ce (1 at 2.86, 1 at 2.95 and 1 at 3.04 Å)"}, "shortest_distances_of_other_pairs_Å": {"Fe–Fe": 3.06}, "lowest_mixture_of_other_formulas": [{"formula": "Ce9Al5S21", "space_group": "R3", "share_of_atoms": 0.583, "formation_energy_eV_per_atom": -2.037, "structure_is_by_analogy": true}, {"formula": "Ce2S3", "space_group": "Pnma", "share_of_atoms": 0.25, "formation_energy_eV_per_atom": -2.422, "structure_is_from": "the Materials Project"}, {"formula": "FeS", "space_group": "P4/nmm", "share_of_atoms": 0.167, "formation_energy_eV_per_atom": -0.55, "structure_is_from": "the Materials Project"}], "energy_above_that_mixture_meV_per_atom": -8}, "notes_on_the_results": {"notes": ["One compound that might be among its lowest competing phases, Ce₆Al₃S₁₄ (from Alexandria, space group P3, with 23 atoms in its primitive cell), went uncalculated, so the energy above the hull may be too low.", "The formation energy is relative to fcc Ce, ferromagnetic bcc Fe, fcc Al and orthorhombic S₈.", "The relaxed crystal is itself among the listed phases, one from the Materials Project, and the Materials Project or the COD lists a sample in its space group.", "Its opposed Ce and Fe moments are equal, as in an antiferromagnet, and it counts as ferrimagnetic only because the cell that was calculated lacks the symmetry that relates their sites in the structure that is given.", "In its magnetic order, a distortion strains the crystal by up to 0.6% and shifts atoms by up to 0.05 Å, which is averaged out in the structure that is given. Before that averaging, Fe has 6 S at 2.49 to 2.58 Å.", "The band gap is direct, at L. Both edges of the gap belong to the spin of the positive moments. The valence bands are as high at A, to within 0.01 eV."]}, "run_times": {"relaxation_and_ground_state": ["The learned potential PET-OMat, first guess at the structure, which DFT may not use (24 atoms): 10 s on 4 vCPUs (AMD EPYC).", "r²SCAN single point (24 atoms, 36 k-points, spin-polarised): 18 min on 4 vCPUs (AMD EPYC).", "r²SCAN single point, 36 runs: from 2.4 min (24 atoms, 112 k-points, spin-polarised, light settings) to 1.9 h (48 atoms, 4×4×4 k-mesh, spin-polarised, light settings) on 16 vCPUs, summing to 20 h.", "r²SCAN single point, 3 runs (spin-polarised, light settings): from 21 min (24 atoms, 112 k-points) to 92 min (48 atoms, 56 k-points) on 32 vCPUs (AMD EPYC), summing to 2.3 h.", "r²SCAN relaxation, with its SCF unconverged, 7 runs (spin-polarised): from 2.7 min (24 atoms, 45 k-points) to 21 min (48 atoms, 40 k-points) on 16 vCPUs (AMD EPYC), summing to 56 min.", "r²SCAN relaxation, 2 runs (24 atoms, spin-polarised): 9.3 min (45 k-points, 4 steps) and 33 min (112 k-points, 9 steps) on 16 vCPUs (AMD EPYC).", "r²SCAN relaxation, 5 runs (spin-polarised): from 60 min (24 atoms, 45 k-points, 19 steps) to 4.6 h (48 atoms, 40 k-points, 11 steps) on 32 vCPUs (AMD EPYC), summing to 8.8 h.", "r²SCAN single point, with its SCF unconverged, 5 runs (spin-polarised): from 11 min (24 atoms, 112 k-points, light settings) to 1.9 h (48 atoms, 56 k-points, light settings) on 16 vCPUs (AMD EPYC), summing to 3.2 h.", "r²SCAN single point with band energies, with its SCF unconverged, 2 runs (24 atoms, 80 k-points, spin-polarised): 12 min (bands at 78 k-points) and 14 min (bands at 171 k-points) on 16 vCPUs (AMD EPYC).", "r²SCAN single point with band energies, 2 runs (24 atoms, 80 k-points, spin-polarised): 44 min (bands at 78 k-points) and 50 min (bands at 171 k-points) on 16 vCPUs (AMD EPYC).", "Together these used 794 vCPU-hours."]}}